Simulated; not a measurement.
{"formula": "Ba2NiSn6", "space_group": "P-3m1", "property": "plasma frequency and Fermi velocity", "method": {"name": "r²SCAN", "program": "The DFT code and BoltzTraP2 26.3.1", "known_error": "In our tests on 28 metals, its plasma frequencies missed the measured ones by 13% in the median and were mostly too high, most of all in the magnets Fe and FeSn, at 1.7 and 2.6 times the measured."}, "notes": ["BoltzTraP2 interpolated the bands from 100 irreducible k-points. The sums over the Fermi surface are at 300 K, without spin–orbit coupling. The plasma frequency is Drude's, unscreened. All electrons are taken to have one mean free path λ, which isn't calculated. Correlations that make electrons heavier are left out.", "The remaining notes are on the crystal's structure and ground state.", "r²SCAN puts grey tin, the reference for Sn, about 0.1 eV per atom too far below white tin, the metal (against the real difference in Mehl et al., arXiv:2010.07168). So a metal's formation energy can be about 0.1 eV too high for each Sn atom, as our fit to measured intermetallics also finds, with a wide scatter. That changes its energy above the hull only where elemental Sn is a competing phase."], "values": {"plasma_frequency_eV": 3.39, "rms_fermi_velocity_1e5_m_per_s": 5.84, "resistivity_times_mean_free_path_1e-16_ohm_m2": 27.3, "lowest_plasma_frequency_eV": 3.29, "highest_plasma_frequency_eV": 3.58, "resistivity_times_mean_free_path_along_best_axis_1e-16_ohm_m2": 25.7, "resistivity_times_mean_free_path_along_worst_axis_1e-16_ohm_m2": 28.2}, "structure": {"cell": {"a": 7.184, "c": 5.889}, "sites": [["Ba", "2d", "1/3", "2/3", 0.193], ["Ni", "1a", 0, 0, 0], ["Sn", "6i", 0.1524, 0.8476, 0.7014]], "relaxed_in": "r²SCAN", "starting_structure": "a calculated one from the Alexandria database"}, "ground_state": {"method": "r²SCAN", "program": "dft", "energy_above_hull_meV_per_atom": 40, "magnetic_order": "none"}, "notes_on_the_results": {"notes": ["The plasma frequency is 3.29 eV in the ab plane and 3.58 along c, with a root mean square of 3.39. On their own k-mesh, these sums have 0.38 states per eV and atom at the Fermi level.", "The resistivity times λ is 28.2 × 10⁻¹⁶ Ω m² in the ab plane and 25.7 along c, with a harmonic mean of 27.3."]}, "run_times": {"this_property": ["r²SCAN single point with band energies (9 atoms, 180 k-points, bands at 51 k-points): 25 s on 4 vCPUs (AMD EPYC).", "r²SCAN single point with band energies, 2 runs (9 atoms, 180 k-points): 11 s (bands at 100 k-points) and 22 s (bands at 320 k-points) on 16 vCPUs (AMD EPYC).", "BoltzTraP2, band interpolation and Boltzmann transport, 2 runs (9 atoms, 4 bands): 5 s (51 irreducible k-points) and 6 s (100 irreducible k-points) on 4 vCPUs.", "Together these used 11 vCPU-minutes."]}}